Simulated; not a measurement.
{"formula": "Rb3CaMn2Br9", "space_group": "P-3m1", "property": "refractive index and optical absorption", "method": {"name": "r²SCAN+U+rVV10 by independent particles, moved to HSE06's gap, without excitons, local fields, phonons or spin–orbit coupling", "program": "dft", "known_error": "We have no test on magnets, and in our tests on 54 other crystals with direct gaps over 1.2 eV, it missed the refractive index measured below the gap by 3% on average."}, "notes": ["In a magnet one shift for all transitions is crude, and those within an ion's own shell, which colour many such crystals, are missing.", "The onsets share the error of HSE06's gap. We have no test on such salts of divalent manganese, and in our tests on ten ionic halides without moments, to which it gave 4 to 6 eV, HSE06 was 1.1 to 2.6 eV narrower than the measured band gap.", "The remaining notes are on the crystal's structure and ground state.", "In our tests on five chlorides and bromides, the gap in r²SCAN with a U was up to 1.5 eV too narrow.", "r²SCAN+U+rVV10 can choose the wrong magnetic order, or give one to a crystal that really has none."], "structure": {"cell": {"a": 7.666, "c": 9.41}, "sites": [["Rb", "1a", 0, 0, 0], ["Rb", "2d", "1/3", "2/3", 0.3275], ["Ca", "1b", 0, 0, 0.5], ["Mn", "2d", "1/3", "2/3", 0.8394], ["Br", "3e", 0.5, 0, 0], ["Br", "6i", 0.1715, 0.8285, 0.6746]], "relaxed_in": "r²SCAN+U+rVV10 (U = 1.7 eV on Mn)", "starting_structure": "a calculated one from the Alexandria database"}, "values": {"refractive_index_at_long_wavelengths": 1.8, "electronic_permittivity": 3.25, "refractive_index_at_589_nm": 1.84, "birefringence_at_long_wavelengths": 0.0, "birefringence_at_589_nm": 0.0, "abbe_number": 29, "onset_of_direct_absorption_at_1_per_μm_eV": 5.02, "onset_above_band_gap_eV": 0.16, "onset_of_direct_absorption_at_10_per_μm_eV": 5.1, "direct_absorption_at_589_nm_per_μm": 0, "efficiency_of_an_ideal_solar_cell_0.5_μm_thick_by_direct_absorption_percent": 0.0}, "ground_state": {"method": "r²SCAN+U+rVV10", "program": "dft", "energy_above_hull_meV_per_atom": 29, "magnetic_order": "antiferromagnetic"}, "notes_on_the_results": {"notes": ["Every transition is moved up by 0.56 eV, which makes the least direct gap 4.94 eV, as in HSE06. The band gap in HSE06 is 4.86 eV, and without phonons nothing is absorbed between the two.", "The transition across r²SCAN+U+rVV10's least direct gap, at Γ, is weak: its Kane energy 2|p|²/m is 0.05 eV, as a mean over polarisations (0.08 across c and 0.00 along c). That is summed over the 2 transitions within about 0.03 eV of the lowest. The first transition at that point whose mean Kane energy is 1 eV or more lies 0.41 eV higher.", "Some polarisation reaches 1 per μm at 5.01 eV, and at 5.10 eV all of them do, a spread of 0.09 eV. By axis, it is first reached at 5.01 eV across c and 5.10 eV along c.", "Up to 12 eV, the mean ε₂, smoothed by 0.1 eV, has peaks of 3.9 at 5.8 eV, 4.3 at 7.6 eV, 5.2 at 8.7 eV and 3.4 at 9.9 eV."]}, "run_times": {"this_property": ["HSE06 single point with band energies (15 atoms, 18 k-points, bands at 3 k-points, spin-polarised): 48 s on 16 vCPUs (AMD EPYC).", "r²SCAN+U+rVV10 single point with independent-particle optics (15 atoms, 100 k-points, 163 bands, k·p interpolation between the k-points, spin-polarised): 2.1 min on 16 vCPUs (Intel Xeon).", "r²SCAN+U+rVV10 single point with independent-particle optics (15 atoms, 100 k-points, 1 k-point for the optics, 55 empty bands, spin-polarised): 75 s on 16 vCPUs (Intel Xeon).", "Together these used 66 vCPU-minutes."]}}